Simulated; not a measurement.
{"formula": "BiGaTeO6", "space_group": "P312", "property": "point defect", "of": {"defect": "Ga on Te's site"}, "method": {"name": "r²SCAN supercell at one k-point, searched from several starting structures in PBEsol, relaxed in VASP, given its energies by single points in our DFT code, corrected for its size, and set against HSE06's band edges", "program": "VASP 6.6.1 for the supercells' structures, with our DFT code for their energies, our DFT code for the band edges and the permittivity, and pydefect 0.10.1 for the correction", "known_error": "This sort of defect wasn't checked systematically, but donors' levels deeper than 0.1 eV were 0.4 eV from measured ones on average, and anion vacancies' 0.6 eV, and localised holes were up to 0.8 eV too deep; formation energies were 0.5 eV off for Schottky and Frenkel pairs, nearly all in halides, and a like calculation of neutral oxygen vacancies was 0.8 eV off. All those tests but the oxygen vacancies' had VASP's energies for the supercells, and not our DFT code's. The cells weren't relaxed again in our DFT code, which would usually change the energies only slightly. A capture's relaxation and emission peak are more sensitive to that."}, "notes": ["Charges from −1 to −3 were calculated, in a supercell of 72 atoms whose images lie 10.0 Å apart. There, at one mean-value k-point, away from Γ, VASP relaxed nine defect structures with PBEsol, and then, with r²SCAN, the best at each charge that the defect held. A relaxation stops, often at its first step in the second functional, once it is predicted to gain under 4 meV more in the first or 8 meV in the second, and that gain is counted. One that runs out of steps may have up to 50 meV left. The size correction (after Kumagai and Oba) uses a static permittivity of 22 to 29 by axis.", "Only the nearest neighbours are listed, so longer bonds may be left out. In such a compound of Bi, HSE06's gap may be too wide as well as too narrow, and the levels' depths err with it. The edges' error also passes into the formation energies of charged states, and of those with a shallow or localised carrier.", "The remaining notes are on the crystal's structure and ground state.", "With spin–orbit coupling a gap in r²SCAN is usually too narrow, so it needn't be nearer the real one than the gap without."], "caution": "Some of these results are doubtful; see the notes after them.", "structure": {"cell": {"a": 5.163, "c": 5.01}, "sites": [["Bi", "1a", 0, 0, 0], ["Ga", "1d", "1/3", "2/3", 0.5], ["Te", "1f", "2/3", "1/3", 0.5], ["O", "6l", 0.3741, 0.0073, 0.2854]], "relaxed_in": "r²SCAN", "starting_structure": "a calculated one from the Open Quantum Materials Database"}, "values": {"host_band_gap_eV": 3.58, "stable_charges": null, "transition_levels": [{"charges": "-1/-2", "above_valence_band_eV": null, "below_conduction_band_eV": null}, {"charges": "-2/-3", "above_valence_band_eV": 0.65, "below_conduction_band_eV": 2.94, "kind": "hole localised at the defect"}], "formation_energy_with_fermi_level_at_valence_band_top_eV": {"-1": null, "-2": 5.5, "-3": 6.14}, "formation_energy_with_fermi_level_in_mid_gap_eV": 0.76, "growth_for_these_energies": {"favours_the_defect": "most", "chemical_potentials_from_elements_at_0_K_eV": {"Ga": -3.57, "Te": -1.5}, "in_equilibrium_with": ["O₂ gas at 1000 K and 1 bar", "solid Bi₂Ga₄O₉ from the Materials Project"]}, "opposite_growth": {"chemical_potentials_from_elements_at_0_K_eV": {"Ga": -3.81, "Te": -0.97}, "in_equilibrium_with": ["solid TeO₂ from the Materials Project", "solid BiTeO₄ from the Materials Project"], "adds_to_formation_energy_eV": 0.77}, "unpaired_electrons": {"-2": 1, "-3": 0}, "capture_of_a_carrier": {"charge_before": -2, "captures": "electron", "zero_phonon_line_eV": 2.94, "relaxation_energy_eV": 1.28, "mean_phonon_energy_meV": 42, "huang_rhys_factor": 30.6, "classical_barrier_to_nonradiative_capture_eV": 0.54, "emission_peak_if_radiative_eV": 1.66, "emission_width_at_300_K_eV": 0.67}}, "ground_state": {"method": "r²SCAN", "program": "our DFT code", "energy_above_hull_meV_per_atom": 0, "magnetic_order": "none"}, "notes_on_the_results": {"notes": ["Aligned by the mean electrostatic potential, HSE06's valence-band top lies 0.50 eV below r²SCAN's, and its conduction-band bottom 0.27 eV above r²SCAN's, whose gap is 2.81 eV with the supercell's settings. These values leave out spin–orbit coupling, which narrows the ground state's gap by 0.53 eV. Unless it is said below, a deep level stays put while those edges move, so its depth changes by that edge's shift.", "The formation energies and levels are from single points in our DFT code with r²SCAN, at the same k-point, on the structures that VASP relaxed: the perfect cell's and the defect's at charges of −1 and −3, and also as the trapped hole distorts it. The elements' energies are our DFT code's too, as the chemical potentials are. The structures, the spins, the orbitals that decide which states count, the band masses and the relaxation that follows a capture are VASP's. So are r²SCAN's own gap and band edges above, and the energy by which the perfect crystal traps a carrier, which therefore compares only roughly with the energies here.", "The level (−1/−2) isn't given: a further hole may well be held like the one before it, but this method can't show how deeply. At the level (−2/−3) the hole is localised on a single O (one with 1 Bi and 2 Ga neighbours). Its energy is taken from the orbital that it empties, in the distorted cell with that orbital filled, since r²SCAN would spread it out, and moves with the valence-band top from r²SCAN to HSE06. It isn't known whether the defect can turn positive.", "At a charge of −3, it has 6 O at 1.99 Å, where Te had 6 O at 1.93 Å. At a charge of −2 the defect has the localised hole. 78% of its orbital is on one O, with 10% on another O nearby. The first O's 2 bonds to Ga, of 1.91 to 1.99 Å, lengthen by between 0.05 and 0.08 Å, and its bond to Bi, of 2.17 Å, lengthens by 0.28 Å.", "At a charge of −1 it or the atoms near it can rearrange, but the best such structure that was found misses being stable by 0.50 eV where it comes nearest: it has 6 O at 1.89 to 2.00 Å, where Te had 6 O at 1.93 Å, and lies 0.3 Å off the site.", "At a charge of −2 the defect can capture an electron from the conduction-band bottom, which frees 2.94 eV. The atoms then move, by 4.6 amu^½ Å in mass-weighted distance, and give 1.28 eV to phonons, so the emission peaks at 1.66 eV. Of that relaxation, 0.41 eV is the correction for the cell's size, mostly for the ions' polarisation beyond it. The motion and its forces are only those within the cell. By the forces that set off that motion, the phonons' mean energy is 42 meV, and so the Huang–Rhys factor is 31. That makes the band 0.54 eV wide at half its height in the cold, and 0.67 eV at 300 K. The two states' parabolas cross 0.54 eV up, which is the classical barrier to capture without light. Any error in HSE06's gap passes into these energies. Stiff modes rule the phonons' mean energy, so the Huang–Rhys factor is a lower bound. The electron is taken from its band's edge, though by this method it first traps itself in this crystal, by 0.61 eV, which would lower the zero-phonon line by as much. In our tests in GaN, this method's emission peaks were 0.15 to 0.9 eV too low.", "These further numbers aren't settled. By r²SCAN's own states, at −1 and −3, without the trapped one, (−1/−3) lies 0.10 eV above the valence-band top.", "A separate search, for the crystal's doping limits, found this defect lower, with a formation energy at the valence-band top of 12.69 eV at a charge of −5 (for a charged state, that is VASP's energy plus the two codes' difference in this study). So which charges are stable isn't settled, nor is any level or energy that this undercuts. Whether a charge more positive than −1 is stable isn't known, since that turns on an energy that this method can't give.", "These numbers aren't settled, and are only for information. The charges that came out stable are 0, −1, −2 and −3. With the Fermi level at the valence-band top, the formation energy came out at 5.42 eV or less at a charge of 0 and 5.44 eV or less at −1. A bound isn't a run's energy, but that of the next charge with a weakly bound carrier added.", "O₂ is taken as no richer than at 1000 K and 1 bar, and all else is at 0 K. With the Fermi level less than 1.54 eV below the conduction-band bottom its energy is below zero, so it would form until it had pushed the Fermi level back.", "The remaining notes are on the crystal's structure and ground state.", "Without spin–orbit coupling, a wide gap in r²SCAN of an oxide of Bi is typically within about 10% of the measured edge of absorption."]}, "run_times": {"this_property": ["Our DFT code, r²SCAN single point, 5 runs: from 7 s (9 atoms, 96 k-points) to 40 s (72 atoms, 1 k-point) on 4 vCPUs, summing to 2.5 min.", "Our DFT code, HSE06 single point with band energies (9 atoms, 96 k-points, bands at 3 k-points): 39 s on 16 vCPUs (AMD EPYC).", "Our DFT code, r²SCAN single point with band energies, 2 runs (9 atoms, 6×6×6 k-mesh): 10 s (bands at 4 k-points) and 15 s (bands at 18 k-points) on 4 vCPUs.", "Our DFT code, r²SCAN DFPT Γ-point phonons, permittivity and Born charges with their ground state (9 atoms, 96 k-points, further k-points of its own for the field's response): 17 s on 16 vCPUs (AMD EPYC).", "pydefect, finite-size charge corrections, 16 runs: 2 to 4 s each on 4 vCPUs, summing to 47 s.", "Its runs, timed or not, include those on the perfect crystal, and any on an element, but not those behind its hull of competing phases."]}}